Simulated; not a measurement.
{"formula": "RbAgO", "space_group": "I4/mmm", "property": "relaxed structure and formation energy", "method": {"name": "r²SCAN", "program": "dft", "known_error": "On oxides and halides in our tests, it missed measured formation enthalpies by 0.07 eV per atom and volumes by 1% on average. Its competing phases and elements may have used one too. Put on one zero, their energies agreed within 0.13 meV per atom in nine of ten, but about one magnetic run in fifty ended in another state."}, "notes": ["A learned potential took the relaxation's first steps, and DFT finished it. No distortion of lower symmetry was looked for, except any that an order of spins or orbitals brings, so the crystal may be unstable against one.", "The hull is built from a list of measured and predicted phases of these elements, in the same method. Most of those were relaxed by a learned potential and then loosely by DFT, which in a few left the potential's cell as it was.", "In our tests the cohesive energies of 22 transition metals missed by 0.4 eV per atom on average, and a compound carries its elements' errors in proportion.", "The formation energy is relative to bcc Rb, fcc Ag and O₂ molecules.", "Our list of phases has no other structure of this formula, so none was compared.", "r²SCAN puts Cu's and Ag's filled d levels too high, so such a compound's gap is typically 0.8 to 1.5 eV too narrow, and can close."], "structure": {"cell": {"a": 10.043, "c": 5.794}, "sites": [["Rb", "8i", 0.3144, 0, 0], ["Ag", "8h", 0.3549, 0.3549, 0], ["O", "8j", 0.2111, 0.5, 0]], "relaxed_in": "r²SCAN", "before_relaxation": {"source": "a measured one from the Crystallography Open Database", "space_group": "I4/mmm", "cell": {"a": 10.025, "c": 5.67}, "sites": [["Rb", "8i", 0.3163, 0, 0], ["Ag", "8h", 0.3543, 0.3543, 0], ["O", "8j", 0.2107, 0.5, 0]]}}, "values": {"formation_energy_eV_per_atom": -0.857, "energy_above_hull_meV_per_atom": 0, "cohesive_energy_eV_per_atom": 3.01, "band_gap_eV": 1.85, "gap_is_direct": true, "least_direct_gap_eV": 1.85, "density_g_per_cm3": 4.76, "volume_Å3_per_atom": 24.35, "magnetic_order": "none", "dimensions_of_bonding": 3, "is_polar": false, "nearest_neighbours_Å": {"Ag–O": 2.05, "Rb–O": 2.82}, "neighbours": {"Rb": "4 O (2 at 2.82 and 2 at 2.91 Å) [RbO₄, with angles of 93, 97 and 170°]", "Ag": "2 O at 2.05 Å (180° apart) and 2 Ag at 2.91 Å", "O": "2 Ag at 2.05 Å (90° apart) and 4 Rb (2 at 2.82 and 2 at 2.91 Å) [OAg₂Rb₄ octahedron, angles 83 to 94°]"}, "shortest_distances_of_other_pairs_Å": {"Rb–Ag": 3.59, "Rb–Rb": 3.73}, "lowest_mixture_of_other_formulas": [{"formula": "Rb3AgO3", "space_group": "P-1", "share_of_atoms": 0.778, "formation_energy_eV_per_atom": -1.01, "structure_is_by_analogy": true}, {"formula": "Ag", "share_of_atoms": 0.222}], "energy_above_that_mixture_meV_per_atom": -71}, "measured": ["Measured at an unlisted temperature: a = 10.025 Å and c = 5.670 Å (Fischer et al., Zeitschrift für anorganische und allgemeine Chemie, 1990; COD 1509490). The relaxed volume is 2.5% larger. In the measured cell, the relaxed fractional coordinates put every atom within 0.02 Å of its measured place.", "Measured: volume 23.74 Å³/atom (diffraction)."], "notes_on_the_results": {"notes": ["The relaxed crystal is itself among the listed phases, one from the Materials Project, and the Materials Project or the COD lists a sample in its space group.", "No moments survive from a start with parallel spins.", "The band gap is direct, at Γ. The valence bands are as high at the zone-boundary point k = (0.5, 0.5, 0), to within 0.01 eV. Here k is in the reciprocal axes of the conventional cell."]}, "run_times": {"relaxation_and_ground_state": ["r²SCAN single point, 2 runs (12 atoms): 11 s (32 k-points, spin-polarised) and 11 s (160 k-points) on 4 vCPUs (AMD EPYC).", "r²SCAN relaxation (12 atoms, 32 k-points, 4 steps): 9 s on 4 vCPUs (AMD EPYC).", "r²SCAN single point with band energies, 2 runs (12 atoms, 32 k-points): 10 s (bands at 7 k-points) and 15 s (bands at 34 k-points) on 4 vCPUs (AMD EPYC).", "Together these used 3.7 vCPU-minutes."]}}